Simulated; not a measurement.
{"formula": "Ca2TaIr4Ga3", "space_group": "P-4m2", "property": "plasma frequency and Fermi velocity", "method": {"name": "r²SCAN", "program": "The DFT code and BoltzTraP2 26.3.1", "known_error": "In our tests on 28 metals, its plasma frequencies missed the measured ones by 13% in the median and were mostly too high, most of all in the magnets Fe and FeSn, at 1.7 and 2.6 times the measured."}, "notes": ["BoltzTraP2 interpolated the bands from 276 irreducible k-points. The sums over the Fermi surface are at 300 K, without spin–orbit coupling. The plasma frequency is Drude's, unscreened. All electrons are taken to have one mean free path λ, which isn't calculated. Correlations that make electrons heavier are left out."], "structure": {"cell": {"a": 4.159, "c": 10.765}, "sites": [["Ca", "2g", 0, 0.5, 0.2728], ["Ta", "1a", 0, 0, 0], ["Ir", "1c", 0.5, 0.5, 0.5], ["Ir", "1d", 0, 0, 0.5], ["Ir", "2g", 0, 0.5, 0.8625], ["Ga", "1b", 0.5, 0.5, 0], ["Ga", "2g", 0, 0.5, 0.6261]], "relaxed_in": "r²SCAN", "starting_structure": "a calculated one from the Alexandria database"}, "values": {"plasma_frequency_eV": 3.46, "rms_fermi_velocity_1e5_m_per_s": 4.55, "resistivity_times_mean_free_path_1e-16_ohm_m2": 20.4, "lowest_plasma_frequency_eV": 2.14, "highest_plasma_frequency_eV": 3.95, "resistivity_times_mean_free_path_along_best_axis_1e-16_ohm_m2": 16.0, "resistivity_times_mean_free_path_along_worst_axis_1e-16_ohm_m2": 45.6}, "ground_state": {"method": "r²SCAN", "program": "dft", "energy_above_hull_meV_per_atom": 63, "magnetic_order": "none"}, "notes_on_the_results": {"notes": ["The plasma frequency is 3.95 eV in the ab plane and 2.14 along c, with a root mean square of 3.46. On their own k-mesh, these sums have 0.41 states per eV and atom at the Fermi level.", "The resistivity times λ is 16.0 × 10⁻¹⁶ Ω m² in the ab plane and 45.6 along c, with a harmonic mean of 20.4."]}, "run_times": {"this_property": ["r²SCAN single point with band energies (10 atoms, 256 k-points, bands at 50 k-points): 19 s on 4 vCPUs (Intel Xeon).", "r²SCAN single point with band energies, 4 runs (10 atoms, 256 k-points): from 15 s (bands at 126 k-points) to 30 s (bands at 320 k-points) on 16 vCPUs (AMD EPYC), summing to 90 s.", "BoltzTraP2, band interpolation and Boltzmann transport, 3 runs (10 atoms, 9 bands): from 4 s (50 irreducible k-points) to 7 s (276 irreducible k-points) on 4 vCPUs (AMD EPYC), summing to 15 s.", "Together these used 26 vCPU-minutes."]}}